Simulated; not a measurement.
{"formula": "NdIrH6", "space_group": "R-3m", "property": "refractive index and optical absorption", "method": {"name": "r²SCAN by independent particles, moved to HSE06's gap, without excitons, local fields, phonons or spin–orbit coupling", "program": "our DFT code", "known_error": "We have no test with 4f electrons held in the core, and in our tests on 54 other crystals with direct gaps over 1.2 eV, it missed the refractive index measured below the gap by 3% on average."}, "notes": ["The 4f electrons of Nd are held in the core, so every transition from or to them is missing, and the real crystal can absorb light below these onsets.", "If this gap lies between the filled and the empty d levels of Ir, excitations within that shell can absorb light far below it.", "The onsets share the error of HSE06's gap. In our tests on nine compounds of Pd, Pt or Ir without moments, none an oxide, fluoride or chloride, HSE06 missed the measured gap by 0.3 eV on average, either way.", "Coordinates of k are in the reciprocal axes of the conventional cell.", "The remaining notes are on the crystal's structure and ground state.", "Nd is calculated as trivalent, with its 4f electrons held in the core, so their moment and levels are left out. Its PAW file is pslibrary's, regenerated with an added f projector that was set by agreement with VASP.", "The gap in r²SCAN is usually too narrow, but the 4f levels that are left out, above all Pr's and Tb's, can really lie inside a wide gap, and make the real one narrower still.", "With spin–orbit coupling a gap in r²SCAN is usually too narrow, so it needn't be nearer the real one than the gap without.", "The ground state's values with spin–orbit coupling are our DFT code's without it, plus the changes that VASP finds in r²SCAN, since our DFT code can't add it with our PAW files that hold 4f electrons in the core."], "caution": "Some of these results are doubtful; see the notes after them.", "structure": {"cell": {"a": 4.585, "c": 11.847}, "sites": [["Nd", "3a", 0, 0, 0], ["Ir", "3b", 0, 0, 0.5], ["H", "18h", 0.1596, 0.8404, 0.2431]], "relaxed_in": "r²SCAN", "starting_structure": "a calculated one from the Alexandria database"}, "values": {"refractive_index_at_long_wavelengths": 2.48, "electronic_permittivity": 6.13, "refractive_index_at_589_nm": 2.6, "refractive_index_at_589_nm_by_polarisation": {"across c": 2.58, "along c": 2.63}, "birefringence_at_long_wavelengths": 0.037, "birefringence_at_589_nm": 0.048, "abbe_number": 16, "onset_of_direct_absorption_at_1_per_μm_eV": 3.94, "onset_above_band_gap_eV": 0.82, "onset_of_direct_absorption_at_10_per_μm_eV": 4.03, "direct_absorption_at_589_nm_per_μm": 0, "efficiency_of_an_ideal_solar_cell_0.5_μm_thick_by_direct_absorption_percent": 0.0}, "ground_state": {"method": "r²SCAN", "program": "our DFT code", "energy_above_hull_meV_per_atom": 0, "magnetic_order_without_4f_moments": "none"}, "notes_on_the_results": {"notes": ["Every transition is moved up by 0.67 eV, which makes the least direct gap 3.94 eV, as in HSE06. The band gap in HSE06 is 3.12 eV, and without phonons nothing is absorbed between the two.", "The transition across r²SCAN's least direct gap, at a point near k = (0, 0.31, 0.56), is allowed: its Kane energy 2|p|²/m is 1.88 eV, as a mean over polarisations (2.1 across c and 1.5 along c).", "Up to 11 eV, the mean ε₂, smoothed by 0.1 eV, has peaks of 7.8 at 5.4 eV and 7.7 at 7.8 eV.", "Sunlight (AM1.5G) offers 1.3 mA/cm² above the band gap of 3.12 eV, of which a film 500 nm thick on a mirror, with no reflection at its front, absorbs 0.0 by direct transitions. With only the radiative loss of a perfect absorber with that gap, a film's efficiency would be 0.0%. With so indirect a gap a real film also absorbs with a phonon's help, as silicon does, and could be far more efficient.", "Spin–orbit coupling, which is left out, narrows the least direct gap by an estimated 0.25 eV, and may move the onsets by as much. A solar cell's efficiency could be far from this one.", "The remaining notes are on the crystal's structure and ground state.", "The ground state's band edges weren't searched for again with spin–orbit coupling, so its gap with that may be too wide."]}, "run_times": {"this_property": ["Our DFT code, HSE06 single point with band energies (8 atoms, 5×5×5 k-mesh, bands at 5 k-points): 30 s on 16 vCPUs (Intel Xeon).", "Our DFT code, r²SCAN single point with independent-particle optics (8 atoms, 6×6×6 k-mesh, 47 bands, k·p interpolation between the k-points): 39 s on 4 vCPUs (Intel Xeon).", "Our DFT code, r²SCAN single point with independent-particle optics (8 atoms, 6×6×6 k-mesh, 1 k-point for the optics, 22 empty bands): 10 s on 4 vCPUs (Intel Xeon).", "Together these used 11 vCPU-minutes."]}}